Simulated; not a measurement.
{"series": "Binding of L, with a charge of −2, to give Mn(II) with 2 × L, at a net charge of −2", "what_changes": "the ligand L", "about": "These values are gathered from the members' own records, and the series may have further members that aren't given here. A pair of members is compared in the methods that have both. The methods disagree on it if two put it in opposite orders, each by more than any stated margin, and it's otherwise too close to tell if one is within that margin. Signs are counted likewise. A percentage is null where the mean size is within the margin. Agreement between methods doesn't show that they're right.", "quantities": [{"quantity": "log₁₀ K of binding, with 12 outer waters", "methods_and_checks": ["Single points in def2-TZVPD and SMD water, with any CCSD(T) in a local approximation (DLPNO) and near its basis limit, on B3LYP-D4's structures and vibrations of the lowest forms that a learned potential proposed, at 25 °C. Any CCSD(T) has ωB97M-V's outer waters. All methods share their arrangements, which scatter by about 6 kJ/mol a solute, so small differences between members may be chance. Against 553 binding constants that were measured, or follow from measured constants, ωB97M-V's values with 12 outer waters were 2.5 powers of ten off on average (50% of their mean size), with a mean error of +1.8. The other methods' average misses were: PBE0-D3(BJ) 3.3, r²SCAN-D4 2.9, CCSD(T) 2.5 (on 131). Between like-charged cases that differ only in the ion or the ligand, the 2741 changes were off by 67% of their measured mean size, and 92% of the 1754 of a power of ten or more had the right sign. Within one oxidation state, the 2708 changes were off by 67% of their measured mean size, and 92% of the 1736 of a power of ten or more had the right sign. The check of ωB97M-V, whose marks were 2 powers of ten, 50% and 85%, was missed."], "members": [{"member": "catecholate, as C₆H₄O₂²⁻", "note": "[Mn(C₆H₄O₂)(H₂O)₄] + C₆H₄O₂²⁻ ⇌ [Mn(C₆H₄O₂)₂(H₂O)]²⁻ + 3 H₂O.", "ωB97M-V": 7.5, "PBE0-D3(BJ)": 8.6, "r²SCAN-D4": 7.3}, {"member": "malonate, as C₃H₂O₄²⁻", "note": "[Mn(C₃H₂O₄)(H₂O)₄] + C₃H₂O₄²⁻ ⇌ [Mn(C₃H₂O₄)₂(H₂O)₂]²⁻ + 2 H₂O.", "ωB97M-V": 1.9, "PBE0-D3(BJ)": 2.0, "r²SCAN-D4": 1.6}, {"member": "oxalate, as C₂O₄²⁻", "note": "[Mn(C₂O₄)(H₂O)₄] + C₂O₄²⁻ ⇌ [Mn(C₂O₄)₂(H₂O)₂]²⁻ + 2 H₂O.", "ωB97M-V": 3.3, "PBE0-D3(BJ)": 3.3, "r²SCAN-D4": 2.7}, {"member": "sulfate, as SO₄²⁻", "note": "[Mn(SO₄)(H₂O)₅] + SO₄²⁻ ⇌ [Mn(SO₄)₂(H₂O)₄]²⁻ + H₂O.", "ωB97M-V": -0.1, "PBE0-D3(BJ)": -0.1, "r²SCAN-D4": -0.3}], "agreement": {"margin": 0.5, "all methods": {"on_each_member's_sign": {"agree": 3, "disagree": 0, "too_close_to_tell": 1}, "on_each_pair's_order": {"agree": 6, "disagree": 0}}, "PBE0-D3(BJ) against ωB97M-V": {"on_each_member's_sign": {"agree": 3, "disagree": 0, "too_close_to_tell": 1}, "on_each_pair's_order": {"agree": 6, "disagree": 0}, "mean_difference": 0.3, "mean_absolute_difference_as_percent_of_the_mean_size": 9.4, "mean_absolute_difference_in_changes_between_members_as_percent_of_their_mean_size": 14.0}, "r²SCAN-D4 against ωB97M-V": {"on_each_member's_sign": {"agree": 3, "disagree": 0, "too_close_to_tell": 1}, "on_each_pair's_order": {"agree": 6, "disagree": 0}, "mean_difference": -0.325, "mean_absolute_difference_as_percent_of_the_mean_size": 10.2, "mean_absolute_difference_in_changes_between_members_as_percent_of_their_mean_size": 5.4}}}, {"quantity": "log₁₀ K of binding, with no outer waters", "methods_and_checks": ["Single points in def2-TZVPD and SMD water, with any CCSD(T) in a local approximation (DLPNO) and near its basis limit, on B3LYP-D4's structures and vibrations of the lowest forms that a learned potential proposed, at 25 °C. Each species' form was chosen by ωB97M-V, allowing for outer waters, and so needn't be its lowest without them, or in another method. Against 553 binding constants that were measured, or follow from measured constants, ωB97M-V's values with no outer waters were 9.3 powers of ten off on average (185% of their mean size), with a mean error of +9.3. The other methods' average misses were: PBE0-D3(BJ) 10.0, r²SCAN-D4 10.1, LC-ωPBE-D3(BJ) 10.4, CCSD(T) 9.1 (on 188). Between like-charged cases that differ only in the ion or the ligand, the 2741 changes were off by 121% of their measured mean size, and 93% of the 1754 of a power of ten or more had the right sign. Within one oxidation state, the 2708 changes were off by 120% of their measured mean size, and 93% of the 1736 of a power of ten or more had the right sign. The check of ωB97M-V, whose marks were 2 powers of ten, 50% and 85%, was missed."], "members": [{"member": "catecholate, as C₆H₄O₂²⁻", "note": "[Mn(C₆H₄O₂)(H₂O)₄] + C₆H₄O₂²⁻ ⇌ [Mn(C₆H₄O₂)₂(H₂O)]²⁻ + 3 H₂O.", "ωB97M-V": 16.0, "PBE0-D3(BJ)": 16.8, "r²SCAN-D4": 16.3, "LC-ωPBE-D3(BJ)": 17.7}, {"member": "malonate, as C₃H₂O₄²⁻", "note": "[Mn(C₃H₂O₄)(H₂O)₄] + C₃H₂O₄²⁻ ⇌ [Mn(C₃H₂O₄)₂(H₂O)₂]²⁻ + 2 H₂O.", "ωB97M-V": 9.2, "PBE0-D3(BJ)": 9.1, "r²SCAN-D4": 9.5, "LC-ωPBE-D3(BJ)": 9.4}, {"member": "oxalate, as C₂O₄²⁻", "note": "[Mn(C₂O₄)(H₂O)₄] + C₂O₄²⁻ ⇌ [Mn(C₂O₄)₂(H₂O)₂]²⁻ + 2 H₂O.", "ωB97M-V": 8.7, "PBE0-D3(BJ)": 8.3, "r²SCAN-D4": 8.6, "LC-ωPBE-D3(BJ)": 8.9}, {"member": "sulfate, as SO₄²⁻", "note": "[Mn(SO₄)(H₂O)₅] + SO₄²⁻ ⇌ [Mn(SO₄)₂(H₂O)₄]²⁻ + H₂O.", "ωB97M-V": 6.9, "PBE0-D3(BJ)": 7.7, "r²SCAN-D4": 8.4, "LC-ωPBE-D3(BJ)": 6.9}], "agreement": {"margin": 0.5, "all methods": {"on_each_member's_sign": {"agree": 4, "disagree": 0}, "on_each_pair's_order": {"agree": 4, "disagree": 0, "too_close_to_tell": 2}}, "PBE0-D3(BJ) against ωB97M-V": {"on_each_member's_sign": {"agree": 4, "disagree": 0}, "on_each_pair's_order": {"agree": 5, "disagree": 0, "too_close_to_tell": 1}, "mean_difference": 0.275, "mean_absolute_difference_as_percent_of_the_mean_size": 5.1, "mean_absolute_difference_in_changes_between_members_as_percent_of_their_mean_size": 16.2}, "r²SCAN-D4 against ωB97M-V": {"on_each_member's_sign": {"agree": 4, "disagree": 0}, "on_each_pair's_order": {"agree": 4, "disagree": 0, "too_close_to_tell": 2}, "mean_difference": 0.5, "mean_absolute_difference_as_percent_of_the_mean_size": 5.4, "mean_absolute_difference_in_changes_between_members_as_percent_of_their_mean_size": 17.3}, "LC-ωPBE-D3(BJ) against ωB97M-V": {"on_each_member's_sign": {"agree": 4, "disagree": 0}, "on_each_pair's_order": {"agree": 5, "disagree": 0, "too_close_to_tell": 1}, "mean_difference": 0.525, "mean_absolute_difference_as_percent_of_the_mean_size": 5.1, "mean_absolute_difference_in_changes_between_members_as_percent_of_their_mean_size": 18.3}}}, {"quantity": "the product's shortest bond from the centre to that ligand, in Å", "methods_and_checks": ["B3LYP-D4 in C-PCM water, with no outer waters. Each species' form was chosen by ωB97M-V, allowing for outer waters, and so needn't be its lowest without them, or in another method."], "members": [{"member": "catecholate, as C₆H₄O₂²⁻", "note": "In [Mn(C₆H₄O₂)₂(H₂O)]²⁻.", "B3LYP-D4": 2.076}, {"member": "malonate, as C₃H₂O₄²⁻", "note": "In [Mn(C₃H₂O₄)₂(H₂O)₂]²⁻.", "B3LYP-D4": 2.145}, {"member": "oxalate, as C₂O₄²⁻", "note": "In [Mn(C₂O₄)₂(H₂O)₂]²⁻.", "B3LYP-D4": 2.164}, {"member": "sulfate, as SO₄²⁻", "note": "In [Mn(SO₄)₂(H₂O)₄]²⁻.", "B3LYP-D4": 2.148}]}]}